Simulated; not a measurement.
{"formula": "Mn4CuZnN2", "space_group": "Amm2", "property": "orbital make-up of the electronic states", "method": {"name": "r²SCAN, with Löwdin's projections of the states", "program": "our DFT code", "known_error": "In our tests on 61 crystals, our DFT code and VASP agreed within 0.05 eV on a centre and 1 point on a share nine times in ten, but another choice of orbitals often changes a share by 10 to 60% of itself, and typically moves a centre by 0.1 eV, or by 0.3 for an early metal's d and 0.7 for a metal's p."}, "notes": ["Our DFT code projects the states on free atoms' orbitals, made orthogonal by Löwdin's method, and our own script averages over energy, so counts and shares are approximate.", "A shell's centre is the mean energy of the middle 80% of its filled states, over all its element's atoms, and its marks are the means around their 10% and 90% points. Its count includes its share of the bonds, so a formally empty shell has one too.", "What a shell has below the lowest energy that is counted, as in the 2s bands of N, O and F, is left out, so its count can be short.", "In our tests against measurement (in arXiv:1505.05245 and arXiv:2007.11150), r²SCAN put the d states of Zn and Cd 1.6 to 3.2 eV too high.", "Energies are from the Fermi level, and states are counted down to −12 eV, or −17 for Zn 3d. A shell may have gaps between its marks, so its centre is a mean and needn't be a level. Weight in a distant band can pull a mark far out, and the centre too.", "Densities of states are of both spins, and are converged to about 5%, except beside narrow peaks and in dips. Those at the Fermi level are averaged over about 0.1 eV, so beside a steep edge they take in its tail.", "The rest of the states lies in shells that aren't named, such as most elements' outer s, or in no orbital, as between the atoms. Most metals' empty p shells aren't projected on, so their neighbours' counts and shares take in part of that weight.", "The remaining notes are on the crystal's structure and ground state.", "r²SCAN can give a metal moments that are too large, or that the real one lacks, and can choose the wrong order.", "r²SCAN's large moments on Mn made several metals' volumes over 5% too large in our tests."], "structure": {"cell": {"a": 13.018, "b": 2.958, "c": 4.808}, "sites": [["Mn", "4c", 0.1577, 0, 0], ["Mn", "4c", 0.336, 0, 0.3287], ["Cu", "2a", 0, 0, 0.3413], ["Zn", "2b", 0.5, 0, 0.9829], ["N", "4c", 0.2477, 0, 0.6617]], "relaxed_in": "r²SCAN", "starting_structure": "a calculated one from the Open Quantum Materials Database"}, "values": {"filled_shells": {"Mn 3d": {"electrons_per_atom": 5.5, "centre_eV": -3.19, "lower_mark_eV": -6.1, "upper_mark_eV": -1.1}, "Cu 3d": {"electrons_per_atom": 9.7, "centre_eV": -2.94, "lower_mark_eV": -3.9, "upper_mark_eV": -1.9}, "Zn 3d": {"electrons_per_atom": 10.0, "centre_eV": -7.49, "lower_mark_eV": -7.9, "upper_mark_eV": -7.1}, "N 2p": {"electrons_per_atom": 4.4, "centre_eV": -5.61, "lower_mark_eV": -7.7, "upper_mark_eV": -1.7}}, "states_at_the_fermi_level_per_eV_per_atom": 0.27, "mean_states_per_eV_per_atom_in_ranges_from_the_fermi_level": {"−1.5 to 0 eV": 0.47, "−0.3 to 0 eV": 0.3, "0 to 0.3 eV": 0.28, "0 to 1.5 eV": 0.47}, "shares_at_the_fermi_level_percent": {"Mn 3d": 58, "N 2p": 8, "Cu 3d": 4, "the rest": 29}, "states_at_the_fermi_level_per_eV_per_atom_of_its_element": {"Mn 3d": 0.31, "Cu 3d": 0.091, "Zn 3d": 0.008, "N 2p": 0.086}}, "ground_state": {"method": "r²SCAN", "program": "our DFT code", "energy_above_hull_meV_per_atom": 71, "magnetic_order": "antiferromagnetic"}, "notes_on_the_results": {"notes": ["Within 1.5 eV of the Fermi level the density of states, per eV and atom and averaged over about 0.1 eV, is highest (1.09) at the upper end of that range. Within 1.5 eV of the Fermi level it is lowest (0.23) at +0.35 eV.", "The remaining notes are on the crystal's structure and ground state.", "The crystal's relaxation began in space group P-6m2 with 8 atoms in the primitive cell, and didn't keep that symmetry."]}, "run_times": {"this_property": ["Our DFT code, r²SCAN single point with density of states (16 atoms, 288 k-points, 1,540-point k-mesh for the density of states, spin-polarised): 3.1 min on 16 vCPUs (Intel Xeon)."]}}